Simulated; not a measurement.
{"material": "K₀.₅Ag₀.₅TaO₃/BiScO₃ on K₀.₅Ag₀.₅TaO₃(001)", "family": "junctions of perovskite oxides", "design": {"substrate": "K0.5Ag0.5TaO3", "face": "001", "first": "K0.5Ag0.5TaO3", "second": "BiScO3"}, "junction": "K₀.₅Ag₀.₅TaO₃/BiScO₃ on K₀.₅Ag₀.₅TaO₃(001)", "structure": "perovskite", "substrate": "K₀.₅Ag₀.₅TaO₃", "face": "(001)", "method": {"program": "dft", "version": "0.2.0 for most permittivities and relaxations of superlattices", "settings": "PAW at 520 eV. Each layer is relaxed in r²SCAN as a strained bulk crystal. Its band edges are those of a dielectric-dependent hybrid, which is PBE0 with its share of exact exchange set once to the inverse of the layer's electronic permittivity in r²SCAN. r²SCAN adds the shifts from a finer k-mesh and from spin–orbit coupling. The potentials at the atoms of an r²SCAN superlattice line up the two layers, whose middles are held while the interfaces relax, and the barriers are the mean of its two interfaces'."}, "check_against_measurements": {"summary": "The barrier for holes was compared with five measured junctions (Schafranek et al., 2011; Treske et al., 2015; Baniecki et al., 2017; Kim et al., 2019; Hoffmann et al., 2026), which are too few for a verdict. Two of the five are photoemission values that their authors think 0.3 and 0.4 eV too small, and two more junctions were left out since laboratories disagree. Its mean error was 0.58 eV in a value, more than the measured values' mean size of 0.34 eV, and 0.43 eV in a change between two junctions, which beats predicting no change (0.73 eV) only through one of the five. Two barriers calculated as 1.1 eV were measured as 0.16 and 0.30 eV, and one calculated as −0.54 eV as 0.15 eV. HSE06, which hadn't been chosen beforehand, did better on the same five, with 0.37 eV in a value and 0.16 eV in a change. The barrier for electrons did worse than predicting no change, with a mean error of 1.2 eV on six junctions, whose values were derived from valence offsets and gaps, or from tunnelling fits that their authors call underestimates (Kim et al., 2017 and 2019; Cho et al., 2021). Alloys and the gaps are unchecked.", "properties": {"barrier for holes": {"bar": "missed, with too few cases, an error in a change of 0.43 eV, against a bar of 0.35 and 0.73 for predicting no change, and an error in a value of 0.58 eV, against a bar of 0.17", "least_change_taken_as_resolved": "0.75 eV"}}, "failed": {"barrier for electrons": "an error in a change of 0.83 eV, against a bar of 0.13 and 0.27 for predicting no change"}}, "warnings": "An alloy is one small ordered cell, the interfaces are undoped, and the atoms don't vibrate. Whether a layer could be grown, or would relax its strain, separate or take another structure, is untested. Each bulk layer keeps a centre of inversion, so a ferroelectric is calculated unpolarised. The superlattice's free planes can polarise. In five junctions with a titanate, barring their moves in the plane changed the r²SCAN line-up by up to 0.05 eV. Relaxed in the DFT code's r²SCAN, eleven alloys' lattice constants lay from 0.1% below to 0.8% above the interpolated ones, so an alloy's strains can be out by that much. Two B cations in equal amounts are in rock-salt order, whose gap may be far from a random alloy's. The layers share an AO plane at one interface and a BO₂ plane at the other, and the barriers are the mean of the two. Those planes leave no charge even where the cations' valences differ, so any electron gas is left out.", "definitions": "The barrier for electrons is the second layer's conduction edge less the first's, and that for holes is the first's valence edge less the second's. Of the four methods, the last is the result, and the only one that the check against measurements speaks of. The substrate only sets the lattice in the plane. Strain is positive under tension, against a lattice that in an alloy is interpolated linearly between calculated ones.", "barriers_from_the_first_layer_into_the_second_eV": {"r²SCAN": {"electrons": 1.227, "holes": -0.471}, "HSE06": {"electrons": 1.16, "holes": -0.725}, "dielectric-dependent hybrid": {"electrons": 1.073, "holes": -0.743}, "that hybrid with spin–orbit coupling": {"electrons": 0.695, "holes": -0.702}}, "calculated_alignment": "staggered (type II)", "layers": [{"material": "K₀.₅Ag₀.₅TaO₃", "is_an_ordered_model_of_an_alloy": true, "strains_along_the_cell_vectors_in_the_plane_percent": [0.0, 0.0], "principal_strains_in_the_plane_percent": [0.0, 0.0], "strain_along_the_growth_percent": 0.54, "mean_bonds_A": {"Ta–O": 1.983}, "mean_B_O_B_angles_degrees": {"in the plane": 179.8, "across the plane": 179.8}, "electronic_permittivity_r2scan": 5.31, "share_of_exact_exchange": 0.188, "orbitals_of_the_edges_r2scan": {"valence": {"O 2p": 0.82, "Ag 4d": 0.178}, "conduction": {"Ta 5d": 1.0}}, "gap_eV": {"r²SCAN": 2.558, "HSE06": 3.53, "dielectric-dependent hybrid": 3.735, "that hybrid with spin–orbit coupling": 3.584}, "structure_before_relaxing_A": {"symbols": ["O", "O", "O", "O", "O", "O", "O", "O", "O", "O", "O", "O", "Ta", "Ta", "Ta", "Ta", "K", "Ag", "K", "Ag"], "cell": [[5.598, 0.0, 0.0], [0.0, 5.598, 0.0], [0.0, 0.0, 7.917]], "positions": [[1.25955, 1.53945, -0.197919], [4.05855, 1.25955, 0.197919], [1.53945, 4.33845, -0.197919], [4.33845, 4.05855, 0.197919], [0.279908, 0.0, 1.97925], [2.519092, 2.799, 1.97925], [1.25955, 1.53945, 4.156419], [4.05855, 1.25955, 3.760581], [1.53945, 4.33845, 4.156419], [4.33845, 4.05855, 3.760581], [-0.279908, 0.0, 5.93775], [3.078908, 2.799, 5.93775], [0.0, 0.0, 0.0], [2.799, 2.799, 0.0], [0.0, 0.0, 3.9585], [2.799, 2.799, 3.9585], [2.799, 0.0, 1.97925], [0.0, 2.799, 1.97925], [2.799, 0.0, 5.93775], [0.0, 2.799, 5.93775]]}, "structure_after_relaxing_A": {"symbols": ["O", "O", "O", "O", "O", "O", "O", "O", "O", "O", "O", "O", "Ta", "Ta", "Ta", "Ta", "K", "Ag", "K", "Ag"], "cell": [[5.598, 0.0, 0.0], [0.0, 5.598, 0.0], [0.0, 0.0, 7.959881]], "positions": [[1.400765, 1.398228, 7.957234], [4.196732, 1.397726, -3.3e-05], [1.401268, 4.200274, 7.959914], [4.197235, 4.199772, 0.002647], [0.00146, 0.002152, 1.98997], [2.796919, 2.797313, 1.98997], [1.400765, 1.398228, 3.982587], [4.196732, 1.397726, 3.979973], [1.401268, 4.200274, 3.979908], [4.197235, 4.199772, 3.977294], [5.59654, -0.002152, 5.969911], [2.801081, 2.800687, 5.969911], [-0.0, -0.0, -0.0], [2.799, 2.799, 0.0], [-0.0, -0.0, 3.979941], [2.799, 2.799, 3.979941], [2.79897, -4.2e-05, 1.98997], [1.6e-05, 2.798903, 1.98997], [2.79903, 4.2e-05, 5.969911], [-1.6e-05, 2.799097, 5.969911]]}}, {"material": "BiScO₃", "is_an_ordered_model_of_an_alloy": false, "strains_along_the_cell_vectors_in_the_plane_percent": [-1.74, -1.74], "principal_strains_in_the_plane_percent": [-1.74, -1.74], "strain_along_the_growth_percent": 1.45, "mean_bonds_A": {"Sc–O": 2.106}, "mean_B_O_B_angles_degrees": {"in the plane": 143.0, "across the plane": 144.9}, "electronic_permittivity_r2scan": 6.05, "share_of_exact_exchange": 0.165, "orbitals_of_the_edges_r2scan": {"valence": {"O 2p": 0.76, "Sc 3d": 0.027, "Bi 6s": 0.192, "Bi 6p": 0.011}, "conduction": {"O 2s": 0.13, "O 2p": 0.11, "Sc 3s": 0.006, "Sc 4s": 0.012, "Sc 3d": 0.235, "Bi 6p": 0.507}}, "gap_eV": {"r²SCAN": 3.314, "HSE06": 3.965, "dielectric-dependent hybrid": 4.065, "that hybrid with spin–orbit coupling": 3.577}, "structure_before_relaxing_A": {"symbols": ["O", "O", "O", "O", "O", "O", "O", "O", "O", "O", "O", "O", "Sc", "Sc", "Sc", "Sc", "Bi", "Bi", "Bi", "Bi"], "cell": [[5.598, 0.0, 0.0], [0.0, 5.598, 0.0], [0.0, 0.0, 8.142192]], "positions": [[1.25955, 1.53945, -0.203549], [4.05855, 1.25955, 0.203549], [1.53945, 4.33845, -0.203549], [4.33845, 4.05855, 0.203549], [0.279908, 0.0, 2.035548], [2.519092, 2.799, 2.035548], [1.25955, 1.53945, 4.274645], [4.05855, 1.25955, 3.867547], [1.53945, 4.33845, 4.274645], [4.33845, 4.05855, 3.867547], [-0.279908, 0.0, 6.106644], [3.078908, 2.799, 6.106644], [0.0, 0.0, 0.0], [2.799, 2.799, 0.0], [0.0, 0.0, 4.071096], [2.799, 2.799, 4.071096], [2.799, 0.0, 2.035548], [0.0, 2.799, 2.035548], [2.799, 0.0, 6.106644], [0.0, 2.799, 6.106644]]}, "structure_after_relaxing_A": {"symbols": ["O", "O", "O", "O", "O", "O", "O", "O", "O", "O", "O", "O", "Sc", "Sc", "Sc", "Sc", "Bi", "Bi", "Bi", "Bi"], "cell": [[5.598, 0.0, 0.0], [0.0, 5.598, 0.0], [0.0, 0.0, 8.174069]], "positions": [[1.051143, 1.728787, 7.717694], [3.850143, 1.070213, 0.456375], [1.747857, 4.527787, 7.717694], [4.546857, 3.869213, 0.456375], [0.62577, 0.160502, 2.043517], [2.17323, 2.959502, 2.043517], [1.051143, 1.728787, 4.543409], [3.850143, 1.070213, 3.630659], [1.747857, 4.527787, 4.543409], [4.546857, 3.869213, 3.630659], [4.97223, -0.160502, 6.130552], [3.42477, 2.638498, 6.130552], [0.0, 0.0, 0.0], [2.799, 2.799, 0.0], [-0.0, 0.0, 4.087034], [2.799, 2.799, 4.087034], [2.851994, -0.203688, 2.043517], [-0.052994, 2.595312, 2.043517], [2.746006, 0.203688, 6.130552], [0.052994, 3.002688, 6.130552]]}}], "superlattice": {"thicknesses_A": {"BiScO₃": 22.5, "K₀.₅Ag₀.₅TaO₃": 25.9}, "atoms_held": [1, 3, 6, 8, 11, 14, 17, 20, 23, 26, 29, 31, 34, 36, 39, 42, 45, 48, 51, 53, 56, 59, 63, 66, 70, 73, 76, 79, 82, 85, 89, 92, 95, 98, 102, 105, 108, 111, 115, 118], "structure_before_relaxing_A": {"symbols": ["O", "O", "O", "O", "O", "O", "O", "O", "O", "O", "O", "O", "O", "O", "O", "O", "O", "O", "O", "O", "O", "O", "O", "O", "O", "O", "O", "O", "O", "O", "O", "O", "O", "Sc", "Sc", "Sc", "Sc", "Sc", "Sc", "Sc", "Sc", "Sc", "Sc", "Sc", "Bi", "Bi", "Bi", "Bi", "Bi", "Bi", "Bi", "Bi", "Bi", "Bi", "Bi", "O", "O", "O", "O", "O", "O", "O", "O", "O", "O", "O", "O", "O", "O", "O", "O", "O", "O", "O", "O", "O", "O", "O", "O", "O", "O", "O", "O", "O", "O", "O", "O", "O", "O", "O", "O", "O", "O", "O", "Ta", "Ta", "Ta", "Ta", "Ta", "Ta", "Ta", "Ta", "Ta", "Ta", "Ta", "Ta", "Ta", "K", "K", "K", "Ag", "Ag", "Ag", "K", "K", "K", "K", "Ag", "Ag", "Ag"], "cell": [[5.598, 0.0, 0.0], [0.0, 5.598, 0.0], [0.0, 0.0, 48.348303]], "positions": [[1.051143, 1.728787, 47.891928], [1.051143, 1.728787, 7.717694], [1.051143, 1.728787, 15.891763], [3.850143, 1.070213, 8.630444], [3.850143, 1.070213, 16.804513], [1.747857, 4.527787, 47.891928], [1.747857, 4.527787, 7.717694], [1.747857, 4.527787, 15.891763], [4.546857, 3.869213, 8.630444], [4.546857, 3.869213, 16.804513], [0.62577, 0.160502, 2.043517], [0.62577, 0.160502, 10.217586], [0.62577, 0.160502, 18.391655], [2.17323, 2.959502, 2.043517], [2.17323, 2.959502, 10.217586], [2.17323, 2.959502, 18.391655], [1.051143, 1.728787, 4.543409], [1.051143, 1.728787, 12.717478], [1.051143, 1.728787, 20.891547], [3.850143, 1.070213, 3.630659], [3.850143, 1.070213, 11.804728], [3.850143, 1.070213, 19.978797], [1.747857, 4.527787, 4.543409], [1.747857, 4.527787, 12.717478], [1.747857, 4.527787, 20.891547], [4.546857, 3.869213, 3.630659], [4.546857, 3.869213, 11.804728], [4.546857, 3.869213, 19.978797], [4.97223, 5.437498, 6.130552], [4.97223, 5.437498, 14.304621], [3.42477, 2.638498, 6.130552], [3.42477, 2.638498, 14.304621], [3.42477, 2.638498, 22.47869], [-0.0, -0.0, 0.0], [-0.0, -0.0, 8.174069], [-0.0, -0.0, 16.348138], [2.799, 2.799, 8.174069], [2.799, 2.799, 16.348138], [-0.0, -0.0, 4.087034], [-0.0, -0.0, 12.261103], [-0.0, -0.0, 20.435172], [2.799, 2.799, 4.087034], [2.799, 2.799, 12.261103], [2.799, 2.799, 20.435172], [2.851994, 5.394312, 2.043517], [2.851994, 5.394312, 10.217586], [2.851994, 5.394312, 18.391655], [5.545006, 2.595312, 2.043517], [5.545006, 2.595312, 10.217586], [5.545006, 2.595312, 18.391655], [2.746006, 0.203688, 6.130552], [2.746006, 0.203688, 14.304621], [0.052994, 3.002688, 6.130552], [0.052994, 3.002688, 14.304621], [0.052994, 3.002688, 22.47869], [1.400765, 1.398228, 24.466013], [1.400765, 1.398228, 32.425894], [1.400765, 1.398228, 40.385775], [4.196732, 1.397726, 24.468627], [4.196732, 1.397726, 32.428508], [4.196732, 1.397726, 40.388389], [4.196732, 1.397726, 48.34827], [1.401268, 4.200274, 24.468693], [1.401268, 4.200274, 32.428574], [1.401268, 4.200274, 40.388455], [4.197235, 4.199772, 24.471307], [4.197235, 4.199772, 32.431188], [4.197235, 4.199772, 40.391069], [4.197235, 4.199772, 0.002647], [0.00146, 0.002152, 26.45863], [0.00146, 0.002152, 34.418511], [0.00146, 0.002152, 42.378392], [2.796919, 2.797313, 26.45863], [2.796919, 2.797313, 34.418511], [2.796919, 2.797313, 42.378392], [1.400765, 1.398228, 28.451247], [1.400765, 1.398228, 36.411128], [1.400765, 1.398228, 44.371009], [4.196732, 1.397726, 28.448633], [4.196732, 1.397726, 36.408514], [4.196732, 1.397726, 44.368395], [1.401268, 4.200274, 28.448568], [1.401268, 4.200274, 36.408449], [1.401268, 4.200274, 44.36833], [4.197235, 4.199772, 28.445954], [4.197235, 4.199772, 36.405835], [4.197235, 4.199772, 44.365716], [5.59654, 5.595848, 22.47869], [5.59654, 5.595848, 30.438571], [5.59654, 5.595848, 38.398452], [5.59654, 5.595848, 46.358333], [2.801081, 2.800687, 30.438571], [2.801081, 2.800687, 38.398452], [2.801081, 2.800687, 46.358333], [-0.0, -0.0, 24.46866], [-0.0, -0.0, 32.428541], [-0.0, -0.0, 40.388422], [2.799, 2.799, 24.46866], [2.799, 2.799, 32.428541], [2.799, 2.799, 40.388422], [2.799, 2.799, -0.0], [-0.0, -0.0, 28.448601], [-0.0, -0.0, 36.408482], [-0.0, -0.0, 44.368363], [2.799, 2.799, 28.448601], [2.799, 2.799, 36.408482], [2.799, 2.799, 44.368363], [2.79897, 5.597958, 26.45863], [2.79897, 5.597958, 34.418511], [2.79897, 5.597958, 42.378392], [1.6e-05, 2.798903, 26.45863], [1.6e-05, 2.798903, 34.418511], [1.6e-05, 2.798903, 42.378392], [2.79903, 4.2e-05, 22.47869], [2.79903, 4.2e-05, 30.438571], [2.79903, 4.2e-05, 38.398452], [2.79903, 4.2e-05, 46.358333], [5.597984, 2.799097, 30.438571], [5.597984, 2.799097, 38.398452], [5.597984, 2.799097, 46.358333]]}, "structure_after_relaxing_A": {"symbols": ["O", "O", "O", "O", "O", "O", "O", "O", "O", "O", "O", "O", "O", "O", "O", "O", "O", "O", "O", "O", "O", "O", "O", "O", "O", "O", "O", "O", "O", "O", "O", "O", "O", "Sc", "Sc", "Sc", "Sc", "Sc", "Sc", "Sc", "Sc", "Sc", "Sc", "Sc", "Bi", "Bi", "Bi", "Bi", "Bi", "Bi", "Bi", "Bi", "Bi", "Bi", "Bi", "O", "O", "O", "O", "O", "O", "O", "O", "O", "O", "O", "O", "O", "O", "O", "O", "O", "O", "O", "O", "O", "O", "O", "O", "O", "O", "O", "O", "O", "O", "O", "O", "O", "O", "O", "O", "O", "O", "O", "Ta", "Ta", "Ta", "Ta", "Ta", "Ta", "Ta", "Ta", "Ta", "Ta", "Ta", "Ta", "Ta", "K", "K", "K", "Ag", "Ag", "Ag", "K", "K", "K", "K", "Ag", "Ag", "Ag"], "cell": [[5.598, 0.0, 0.0], [0.0, 5.598, 0.0], [0.0, 0.0, 48.348303]], "positions": [[1.104718, 1.775735, 48.145366], [1.051143, 1.728787, 7.717694], [1.021539, 1.751723, 15.91043], [3.850143, 1.070213, 8.630444], [3.843076, 1.066656, 16.796296], [1.751898, 4.501549, 48.35029], [1.747857, 4.527787, 7.717694], [1.737225, 4.536061, 15.881], [4.546857, 3.869213, 8.630444], [4.551093, 3.871666, 16.777355], [0.555106, 0.215149, 2.081834], [0.62577, 0.160502, 10.217586], [0.587239, 0.282149, 18.34312], [2.249125, 2.934181, 2.057649], [2.17323, 2.959502, 10.217586], [2.203722, 2.851182, 18.336947], [1.059874, 1.747971, 4.539861], [1.051143, 1.728787, 12.717478], [0.932004, 1.80743, 20.731094], [3.935354, 1.14484, 3.603917], [3.850143, 1.070213, 11.804728], [3.84182, 1.081222, 19.921311], [1.786428, 4.565601, 4.497124], [1.747857, 4.527787, 12.717478], [1.631416, 4.472956, 20.539887], [4.557022, 3.875397, 3.685425], [4.546857, 3.869213, 11.804728], [4.523658, 3.839923, 20.336835], [4.969808, 5.448807, 6.14436], [4.97223, 5.437498, 14.304621], [3.425912, 2.63796, 6.144592], [3.42477, 2.638498, 14.304621], [3.169995, 2.793857, 22.53059], [7e-05, -0.027312, -0.0005], [0.0, 0.0, 8.174069], [-0.031605, -0.005848, 16.309406], [2.799, 2.799, 8.174069], [2.819401, 2.812417, 16.336523], [-0.017414, 0.004995, 4.10645], [0.0, 0.0, 12.261103], [0.025863, 0.036971, 20.406593], [2.820126, 2.797301, 4.102546], [2.799, 2.799, 12.261103], [2.693833, 2.782583, 20.401007], [2.763634, 5.347729, 2.033758], [2.851994, 5.394312, 10.217586], [2.800218, 5.438263, 18.408456], [5.498285, 2.545148, 2.087813], [5.545006, 2.595312, 10.217586], [5.600884, 2.538572, 18.381188], [2.74116, 0.202331, 6.142115], [2.746006, 0.203688, 14.304621], [0.044761, 2.999551, 6.127751], [0.052994, 3.002688, 14.304621], [-0.14345, 3.118894, 22.19546], [1.407284, 1.437594, 24.358357], [1.400765, 1.398228, 32.425894], [1.406868, 1.397532, 40.346395], [4.194821, 1.3407, 24.583325], [4.196732, 1.397726, 32.428508], [4.195675, 1.399773, 40.400027], [3.867049, 1.24634, 48.802981], [1.513107, 4.250024, 24.383097], [1.401268, 4.200274, 32.428574], [1.407074, 4.197597, 40.371224], [4.332241, 4.104713, 24.66002], [4.197235, 4.199772, 32.431188], [4.198085, 4.192785, 40.423689], [4.342716, 3.963294, 0.500358], [0.125405, 0.014464, 26.486142], [0.00146, 0.002152, 34.418511], [0.067753, 0.032574, 42.367656], [2.699602, 2.776261, 26.478481], [2.796919, 2.797313, 34.418511], [2.714236, 2.765484, 42.378107], [1.41783, 1.395874, 28.522291], [1.400765, 1.398228, 36.411128], [1.387345, 1.438543, 44.485177], [4.213757, 1.396741, 28.424138], [4.196732, 1.397726, 36.408514], [4.173885, 1.365103, 44.32062], [1.421841, 4.201466, 28.504363], [1.401268, 4.200274, 36.408449], [1.466835, 4.230199, 44.412625], [4.215686, 4.195051, 28.407164], [4.197235, 4.199772, 36.405835], [4.245711, 4.154188, 44.225957], [5.427737, 5.4434, 22.547128], [5.580755, 5.587646, 30.446218], [5.59654, 5.595848, 38.398452], [5.461637, 5.464775, 46.314181], [2.845794, 2.801994, 30.445427], [2.801081, 2.800687, 38.398452], [3.054395, 2.837821, 46.398982], [0.004661, 0.073123, 24.507685], [0.0, 0.0, 32.428541], [0.008939, 0.00058, 40.412051], [2.814945, 2.854925, 24.499312], [2.799, 2.799, 32.428541], [2.797128, 2.794864, 40.364526], [2.709867, 2.806, -0.054204], [0.021894, -0.001029, 28.465842], [0.0, 0.0, 36.408482], [0.004032, 0.018063, 44.414627], [2.808151, 2.794979, 28.464711], [2.799, 2.799, 36.408482], [2.817532, 2.822094, 44.313388], [2.823148, 5.599702, 26.48787], [2.79897, 5.597958, 34.418511], [2.807755, 5.597326, 42.367796], [0.018548, 2.821129, 26.50152], [1.6e-05, 2.798903, 34.418511], [0.007144, 2.797974, 42.372319], [2.775397, 0.095075, 22.437524], [2.8104, -0.001906, 30.450062], [2.79903, 4.2e-05, 38.398452], [2.798474, 0.054389, 46.319235], [5.601414, 2.797629, 30.4562], [5.597984, 2.799097, 38.398452], [5.576274, 2.850655, 46.345851]]}}, "run_times": ["r²SCAN relaxation of a strained layer in the DFT code, 4 runs (20 atoms): 30 to 56 s each on 16 vCPUs (AMD EPYC).", "r²SCAN bands and permittivity of a strained layer in the DFT code, 2 runs (20 atoms): 95 to 146 s each on 16 vCPUs (AMD EPYC, Intel Xeon).", "r²SCAN, HSE06, dielectric-dependent hybrid and spin–orbit levels of a strained layer in the DFT code, 2 runs (20 atoms): 112 to 121 s each on 16 vCPUs (AMD EPYC).", "r²SCAN relaxation of the superlattice (120 atoms): 235 s on 16 vCPUs (AMD EPYC)."]}